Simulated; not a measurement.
{"formula": "NbI5", "space_group": "P-1", "property": "an insulator's optical gap, which is its quasiparticle gap less the exciton's binding", "method": {"name": "G₀W₀ with the Wannier–Mott model, starting from the crystal as relaxed in r²SCAN+rVV10", "program": "dft", "as_run": ["Optical gap by G₀W₀, with the Wannier–Mott model in place of the Bethe–Salpeter equation, in the DFT code, from r²SCAN's states on its structure from r²SCAN+rVV10. Spin–orbit coupling, phonons and the ions' screening are left out."], "by_quantity": ["optical gap: G₀W₀ and the Wannier–Mott model, for the lowest exciton, which may be dark or indirect; estimated for the indirect exciton, with the direct one at 1.51 eV, and with the binding by the Wannier–Mott model"], "in_general": "The lowest singlet exciton's binding energy is taken off G₀W₀'s gap from r²SCAN, which copper can make 1 eV too low. Spin–orbit coupling, phonons and the ions' screening are left out. The result missed 45 measured optical gaps above 3 eV by 0.4 eV on average, against HSE06's 0.8. It was 0.3 eV too high in d⁰ and f⁰ oxides under 5 eV, probably partly because our basis is incomplete, and averaged 0.3 too low above 5 eV. The DFT code calculates the quasiparticle levels and solves the equation. Our own scripts extrapolate both in k-points and basis, subtract the binding from the gap, and use the Wannier–Mott formula for an exciton that is too wide.", "caveats": ["No parameter was fitted to measurement, but r²SCAN is G₀W₀'s usual start here because it came nearest to measured gaps in tests, which may have included this crystal."]}, "notes": ["Optical gap by G₀W₀, with the Wannier–Mott model in place of the Bethe–Salpeter equation, in the DFT code, from r²SCAN's states on its structure from r²SCAN+rVV10. Spin–orbit coupling, phonons and the ions' screening are left out."], "caution": "Some of these results are doubtful; see the notes after them.", "structure": {"cell": {"a": 7.031, "b": 7.623, "c": 10.353, "alpha": 108.98, "beta": 90.95, "gamma": 116.28}, "sites": [["Nb", "2i", 0.1069, 0.2231, 0.2236], ["I", "2i", 0.0759, 0.8129, 0.558], ["I", "2i", 0.1272, 0.6113, 0.85], ["I", "2i", 0.2479, 0.1897, 0.9542], ["I", "2i", 0.3167, 0.0052, 0.2507], ["I", "2i", 0.4606, 0.592, 0.3369]], "relaxed_in": "r²SCAN+rVV10", "starting_structure": "a measured one from the Crystallography Open Database"}, "values": {"optical_gap_by_G₀W₀_and_the_Wannier–Mott_model_in_eV": "1.4 (estimated for the indirect exciton, with the direct one at 1.51 eV, and with the binding by the Wannier–Mott model)", "energy_of_the_lowest_direct_exciton_by_G₀W₀_and_the_Wannier–Mott_model_in_eV": 1.51, "excess_of_the_least_direct_gap_over_the_band_gap_by_G₀W₀_before_the_exciton_in_eV": 0.11, "binding_energy_of_the_exciton_that_the_optical_gap_counts_in_eV": "0.13 (by the Wannier–Mott model)", "band_gap_by_G₀W₀_before_the_exciton_in_eV": 1.53, "is_found_to_have_a_dark_or_weak_lowest_exciton_with_no_bright_line_within_0.4_eV_(counted_as_no_if_its_brightness_isn't_calculated)": false}, "notes_on_the_results": {"notes": ["Band gap by G₀W₀: 1.53 eV, indirect, from Γ to a point near k = (0.33, 0.14, −0.34). The least direct gap is 1.64 eV, at Γ. Here k is in the reciprocal axes of the conventional cell.", "The exciton is too wide for the equation's k-meshes, so its binding there isn't settled. The Wannier–Mott model stands in, with r²SCAN's masses and an electronic permittivity of 8.28 by perturbation theory. It gives a binding energy of 0.13 eV. These bands suit that model poorly, so the value is rough. The exciton's brightness isn't calculated.", "Optical gap: 1.40 eV, with a numerical error of about 0.09 eV. That is an estimate of the indirect exciton's energy. Only the direct exciton is calculated, which lies at 1.51 eV, and the indirect one is taken to be bound as strongly. Light makes an indirect exciton only with a phonon, so absorption begins weakly.", "Spin–orbit coupling narrows r²SCAN's gap by 0.28 eV, which isn't included."], "on_the_method": {"caveats": ["The exciton is too wide for the equation's k-meshes, so its binding there isn't settled. The Wannier–Mott model stands in, with r²SCAN's masses and an electronic permittivity of 8.28 by perturbation theory. It gives a binding energy of 0.13 eV. These bands suit that model poorly, so the value is rough.", "Optical gap: 1.40 eV, with a numerical error of about 0.09 eV. That is an estimate of the indirect exciton's energy."], "uncertainty_of_the_calculation": {"optical gap": "0.09 eV"}}}, "run_times": {"this_calculation": ["G₀W₀@r²SCAN quasiparticle energies with their ground state, 3 runs (12 atoms): from 22 s (2 k-points, 1,147 bands, 100 eV screening cutoff) to 36 s (2 k-points, 1,227 bands, 105 eV screening cutoff) on 4 vCPUs (AMD EPYC), summing to 89 s.", "G₀W₀@r²SCAN quasiparticle energies with their ground state, 2 runs (12 atoms): 32 s (2 k-points, 2,322 bands, 165 eV screening cutoff) and 81 s (12 k-points, 1,147 bands, 100 eV screening cutoff) on 16 vCPUs.", "G₀W₀@r²SCAN quasiparticle energies with their ground state (12 atoms, 2 k-points, 4,496 bands, 260 eV screening cutoff): 2.4 min on 60 vCPUs (AMD EPYC).", "r²SCAN+rVV10 single point with band energies (12 atoms, 60 k-points, bands at 6 k-points): 8 s on 16 vCPUs (AMD EPYC).", "r²SCAN single point (12 atoms, 24 k-points): 13 s on 4 vCPUs (AMD EPYC).", "r²SCAN single point (12 atoms, 90 k-points): 9 s on 16 vCPUs (AMD EPYC).", "r²SCAN single point with band energies, 6 runs (12 atoms): from 9 s (60 k-points, bands at 15 k-points) to 19 s (60 k-points, bands at 190 k-points) on 16 vCPUs (AMD EPYC), summing to 73 s.", "r²SCAN DFPT permittivity and Born charges with their ground state (12 atoms, 120 k-points, 384-point k-mesh for the field's response in a reduced basis): 16 min on 16 vCPUs (AMD EPYC).", "BSE@r²SCAN singlet and triplet excitons with their ground state and RPA screening, 4 runs (12 atoms, 12 valence and 6 conduction bands, 371 empty bands in the screening, 50 eV screening cutoff): from 76 s (18 k-points) to 11 min (40 k-points) on 16 vCPUs, summing to 18 min.", "r²SCAN+SOC single point with band energies (12 atoms, 48 k-points, with a search for the band edges over many further k-points): 31 s on 16 vCPUs (AMD EPYC).", "Together these used 13 vCPU-hours."]}}